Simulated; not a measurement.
{"formula": "RuRh6Pt5", "space_group": "Immm", "property": "plasma frequency and Fermi velocity", "method": {"name": "r²SCAN", "program": "The DFT code and BoltzTraP2 26.3.1", "known_error": "In our tests on 28 metals, its plasma frequencies missed the measured ones by 13% in the median and were mostly too high, most of all in the magnets Fe and FeSn, at 1.7 and 2.6 times the measured."}, "notes": ["BoltzTraP2 interpolated the bands from 11197 irreducible k-points. The sums over the Fermi surface are at 300 K, without spin–orbit coupling. The plasma frequency is Drude's, unscreened. All electrons are taken to have one mean free path λ, which isn't calculated. Correlations that make electrons heavier are left out."], "caution": "Some of these results are doubtful; see the notes after them.", "structure": {"cell": {"a": 3.849, "b": 7.714, "c": 11.59}, "sites": [["Ru", "2a", 0, 0, 0], ["Rh", "4h", 0, 0.2564, 0.5], ["Rh", "8l", 0, 0.2473, 0.1649], ["Pt", "2d", 0.5, 0, 0.5], ["Pt", "4i", 0, 0, 0.3349], ["Pt", "4j", 0.5, 0, 0.1637]], "relaxed_in": "r²SCAN", "starting_structure": "a calculated one from the Alexandria database"}, "values": {"plasma_frequency_eV": 5.94, "rms_fermi_velocity_1e5_m_per_s": 3.64, "resistivity_times_mean_free_path_1e-16_ohm_m2": 5.57, "lowest_plasma_frequency_eV": 5.76, "highest_plasma_frequency_eV": 6.04, "resistivity_times_mean_free_path_along_best_axis_1e-16_ohm_m2": 5.24, "resistivity_times_mean_free_path_along_worst_axis_1e-16_ohm_m2": 5.92}, "ground_state": {"method": "r²SCAN", "program": "dft", "energy_above_hull_meV_per_atom": 7, "magnetic_order": "none", "kind_of_order_is_decided_in_this_method": false}, "notes_on_the_results": {"notes": ["The plasma frequency is 6.04 eV along a, 6.01 along c and 5.76 along b, with a root mean square of 5.94. On their own k-mesh, these sums have 1.46 states per eV and atom at the Fermi level.", "The resistivity times λ is 5.24 × 10⁻¹⁶ Ω m² along a, 5.58 along c and 5.92 along b, with a harmonic mean of 5.57.", "These figures aren't quite converged: between the two densest k-meshes that were used, the lowest, the middle and the highest plasma frequency differ by 0.18, 0.20 and 0.19 eV, and their root mean square by 3%.", "The remaining notes are on the crystal's structure and ground state.", "The magnetic order is undecided, since the lowest states are too close to rank with confidence."]}, "run_times": {"this_property": ["r²SCAN single point with band energies, 29 runs (12 atoms, 288 k-points): from 14 s (bands at 78 k-points) to 1.9 min (bands at 757 k-points) on 16 vCPUs, summing to 25 min.", "BoltzTraP2, band interpolation and Boltzmann transport, 4 runs (12 atoms, 13 bands): from 4 s (192 irreducible k-points) to 15 s (1,319 irreducible k-points) on 4 vCPUs (AMD EPYC), summing to 32 s.", "BoltzTraP2, band interpolation and Boltzmann transport, 2 runs (12 atoms, 13 bands): 71 s (3,789 irreducible k-points) and 8.0 min (11,197 irreducible k-points) on 32 vCPUs (Intel Xeon).", "Together these used 12 vCPU-hours."]}}